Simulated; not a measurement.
{"formula": "Er3CuSnS7", "space_group": "P6_3", "property": "point defect", "of": {"defect": "Zr on Er's site"}, "method": {"name": "DD-RSH-CAM supercell at one k-point, with the atoms held where r²SCAN left them after a search in PBEsol, and corrected for its size", "program": "VASP 6.6.1, with our DFT code for the band gap and the permittivities, and pydefect 0.10.1 for the correction", "known_error": "Seventeen donors' levels were 0.19 eV from measured ones on average, but the six deeper than 0.1 eV were 0.4 off and the worst 1.7."}, "notes": ["Charges from +1 to −1 were calculated, in a supercell of 48 atoms whose images lie 9.6 Å apart. There, at one mean-value k-point, away from Γ, VASP relaxed eleven defect structures with PBEsol, and then, with r²SCAN, the best at each charge that the defect held. A relaxation stops, often at its first step in the second functional, once it is predicted to gain under 4 meV more in the first or 8 meV in the second, and that gain is counted. One that runs out of steps may have up to 50 meV left. The size correction (after Kumagai and Oba) uses a static permittivity of 14.8 to 16.1 by axis.", "Where Zr has a partly filled d or f shell, its levels are less sure, since its structures and spins come from semilocal functionals, and a hybrid too can misplace such a shell.", "Only the nearest neighbours are listed, so longer bonds may be left out.", "The remaining notes are on the crystal's structure and ground state.", "Er is calculated as trivalent, with its 4f electrons held in the core, so their moment and levels are left out. Its PAW file is pslibrary's, regenerated with an added f projector that was set by agreement with VASP.", "r²SCAN puts Cu's and Ag's filled d levels too high, so such a compound's gap is typically 0.6 to 1.1 eV too narrow, and can close.", "The ground state's values with spin–orbit coupling are our DFT code's without it, plus the changes that VASP finds in r²SCAN, since our DFT code can't add it with our PAW files that hold 4f electrons in the core."], "caution": "Some of these results are doubtful; see the notes after them.", "structure": {"cell": {"a": 9.634, "c": 6.234}, "sites": [["Er", "6c", 0.1553, 0.3604, 0], ["Cu", "2a", 0, 0, 0.1217], ["Sn", "2b", "1/3", "2/3", 0.4358], ["S", "2b", "1/3", "2/3", 0.8182], ["S", "6c", 0.0817, 0.5592, 0.2521], ["S", "6c", 0.1191, 0.2628, 0.5859]], "relaxed_in": "r²SCAN", "starting_structure": "a calculated one from the Materials Project"}, "values": {"host_band_gap_eV": 2.87, "stable_charges": null, "transition_levels": [{"charges": "+1/-1", "above_valence_band_eV": null, "below_conduction_band_eV": null}]}, "ground_state": {"method": "r²SCAN", "program": "our DFT code", "energy_above_hull_meV_per_atom": 31, "magnetic_order_without_4f_moments": "none"}, "notes_on_the_results": {"notes": ["VASP then ran DD-RSH-CAM on two of the defect's structures and on the perfect cell, with the atoms held. Those are the states that were stable in r²SCAN or might become so, with any other spin that lay lowest in PBEsol but that neither of the two could hold, and the hybrid hasn't tested any other charge. The valence-band top is the perfect cell's highest level, moved by r²SCAN's step from its k-point to the true top, and the gap of 2.9 eV is DD-RSH-CAM's by our DFT code. These values leave out spin–orbit coupling, which narrows the ground state's gap by 0.02 eV. The 4f electrons of Er are held in the core, so any band edge, level or trapping that they would bring is left out. DD-RSH-CAM's share of exact exchange falls from 100% at short range to 14% at long range, which is the inverse of the crystal's electronic permittivity, and is half way between at 0.4 Å. In our tests DD-RSH-CAM gives Cu₂O its measured gap, but makes those of CuCl, CuBr and CuI 0.5 to 0.8 eV too wide.", "The study in r²SCAN has these doubts. At a charge of −1, but for the move of the conduction-band bottom to HSE06's, electrons are bound hardly more deeply than in the perfect crystal, if at all, and may lie on the host. So that charge isn't counted. Whether a charge more negative than 0 is stable isn't known, since that turns on an energy that this method can't give. The hybrid ran only on its structures, so a level beside a charge of −1 isn't settled here either.", "As the Fermi level rises through the gap, the defect's charge seems to go from +1 to −1. (+1/−1) isn't settled: at a charge of 0, the search for a trapped electron found only one that has at most a quarter of its orbital on any one atom, and whose depth this method can't give. Such a carrier can still be a small polaron that one atom shares with its neighbours. By r²SCAN or r²SCAN+rVV10, with the self-interaction taken out, most that we examined had over two thirds of their orbital on seven atoms. Whatever that state's energy, the charges +1 and −1 cross 2.24 eV above the valence-band top and 0.63 eV below the conduction-band bottom, so the donor level is at least that deep. The charge of −1 may not be stable at all, since the state at a charge of 0 may lie lower.", "Counting from the valence-band top, the study from r²SCAN's energies, in HSE06's gap of 2.5 eV, has (+1/−1) unsettled at 1.97 eV. Not all of that study's levels are settled.", "At a charge of +1, it has 7 S at 2.54 to 3.09 Å and 1 Cu at 2.99 Å, where Er had 7 S at 2.70 to 3.16 Å and 1 Cu at 3.11 Å. At a charge of −1, it has 7 S at 2.54 to 3.02 Å and 1 Cu at 3.17 Å, where Er had 7 S at 2.70 to 3.16 Å and 1 Cu at 3.11 Å."]}, "run_times": {"this_property": ["Our DFT code, r²SCAN DFPT permittivity and Born charges with their ground state (24 atoms, 45 k-points, 288-point k-mesh for the field's response in a reduced basis): 13 min on 16 vCPUs (Intel Xeon).", "Our DFT code, RPA@r²SCAN dielectric matrix at one q-point with its ground state (24 atoms, 2 k-points, 2,090 empty bands, 100 eV screening cutoff): 2.5 min on 16 vCPUs (Intel Xeon).", "Our DFT code, DD-RSH-CAM single point (24 atoms, 36 k-points): 3.7 min on 16 vCPUs (AMD EPYC).", "Our DFT code, DD-RSH-CAM's screened stand-in single point with band energies (24 atoms, 36 k-points, bands at 2 k-points): 10 min on 16 vCPUs (Intel Xeon).", "Our DFT code, r²SCAN single point (24 atoms, 36 k-points): 29 s on 4 vCPUs (Intel Xeon).", "Our DFT code, HSE06 single point with band energies (24 atoms, 36 k-points, bands at 2 k-points): 4.6 min on 16 vCPUs (AMD EPYC).", "Our DFT code, r²SCAN single point with band energies (24 atoms, 45 k-points, bands at 4 k-points): 57 s on 4 vCPUs (Intel Xeon).", "Our DFT code, r²SCAN DFPT Γ-point phonons, permittivity and Born charges with their ground state (24 atoms, 45 k-points, 288-point k-mesh for the field's response in a reduced basis): 19 min on 16 vCPUs (AMD EPYC).", "pydefect, finite-size charge corrections, 15 runs: 2 to 3 s each on 4 vCPUs (AMD EPYC), summing to 34 s.", "Its runs, timed or not, include those on the perfect crystal, and the semilocal search for the defect's structures."]}}